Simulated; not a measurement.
{"material": "Si₀.₄₀₆₂₅Ge₀.₅₉₃₇₅/Si₀.₂₈₁₂₅Ge₀.₇₁₈₇₅ on Si₀.₂₅Ge₀.₇₅(001)", "family": "junctions of silicon, germanium and tin", "design": {"substrate": "Si0.25Ge0.75", "face": "001", "first": "Si0.40625Ge0.59375", "second": "Si0.28125Ge0.71875"}, "junction": "Si₀.₄₀₆₂₅Ge₀.₅₉₃₇₅/Si₀.₂₈₁₂₅Ge₀.₇₁₈₇₅ on Si₀.₂₅Ge₀.₇₅(001)", "substrate": "Si0.25Ge0.75", "face": "001", "method": "VASP. Each layer is strained to the substrate's lattice and relaxed in r²SCAN+rVV10. Its band edges are HSE06's, plus the shift that spin–orbit coupling gives the valence edge in r²SCAN. A superlattice of the two, relaxed in r²SCAN, lines them up. An alloy's conduction edge is the centre of its lowest unfolded valley. Its valence edge comes from the centre of its cell's three top levels, split again by the standard three-band formula, with its parents' calculated splitting under this strain and the cell's own strength of spin–orbit coupling.", "check_against_measurements": {"summary": "Against 19 measured junctions on (001), the barrier for holes missed by 0.10 eV on average, which passed narrowly. Most were measured by only one laboratory each, 17 have pure silicon as one side, and only three differ in tin, by up to 10%. The four barriers for electrons all join silicon to alloys with at most 35% germanium, so those in germanium-rich or tin alloys are unchecked, as are junctions of germanium with its tin alloys, the (110) face and the gaps.", "properties": {"barrier for holes": {"bar": "met", "least_change_taken_as_resolved": "0.2 eV"}, "barrier for electrons": {"bar": "missed, with only four measured junctions against the six needed, though those were 0.05 eV off on average", "least_change_taken_as_resolved": "0.2 eV"}}}, "limits": "The atoms are at rest and the interfaces abrupt. Each layer is taken as coherent and uniform, whether or not it could be grown so. This method's gaps are mostly too small, by up to about 0.3 eV in cubic III–V compounds, 0.5 in cubic II–VI ones and 0.9 in ZnO, so it can close a narrow gap that is really open. Against the centre of the top levels in cells of 256 atoms, in r²SCAN without spin–orbit coupling, an alloy's valence edge was mostly within 0.04 eV, but up to 0.12 too low in alloys of very unlike anions, whose highest, partly localised level lay up to 0.18 above it. The small cell also mixes the valleys, so the conduction edge can lie 0.3 eV above the cell's lowest level, and is then uncertain by about 0.1.", "definition": "A barrier is the step in energy that a carrier meets in passing from the first layer into the second, as the mean of the superlattice's two interfaces. For electrons it is the second layer's conduction edge less the first's, and for holes the first layer's valence edge less the second's.", "barriers_eV": {"HSE06": {"electrons": 0.136, "holes": -0.053}, "HSE06 with spin–orbit coupling": {"electrons": 0.136, "holes": -0.078}}, "alignment_as_calculated": "of type II, with electrons in the first layer and holes in the second, whose edges lie 0.78 eV apart, though its smaller barrier is near enough to zero for the method's error to change the type", "first_layer": {"material": "Si0.40625Ge0.59375", "cell": "one special quasirandom structure of 32 atoms", "unstrained_a_by_Vegards_law_A": 5.561, "mean_strain_in_plane_percent": 0.63, "strain_along_growth_axis_percent": -0.69, "mean_tensile_stress_in_plane_GPa": 1.2, "mean_bond_lengths_A": {"Ge–Ge": 2.446, "Si–Ge": 2.403, "Si–Si": 2.372}, "band_gap_eV": {"HSE06": 0.904, "HSE06 with spin–orbit coupling": 0.86}, "HSE06_valleys_above_conduction_edge_eV": {"Δ": [0.15, 0.15, 0.0], "X": [0.28, 0.26, 0.12], "L": [0.35, 0.35, 0.36, 0.35], "Γ": [1.17]}, "splitting_of_top_two_valence_bands_from_its_parents_under_this_strain_eV": 0.061, "small_cells_own_highest_level_above_the_valence_edge_eV": -0.001, "structure_before_relaxing": {"cell_A": [[7.914, 0.0, 0.0], [0.0, 7.914, 0.0], [0.0, 0.0, 11.057]], "symbols": ["Si", "Si", "Ge", "Ge", "Ge", "Si", "Si", "Ge", "Ge", "Ge", "Ge", "Ge", "Ge", "Si", "Ge", "Ge", "Si", "Ge", "Si", "Ge", "Ge", "Si", "Ge", "Si", "Si", "Ge", "Ge", "Si", "Ge", "Ge", "Si", "Si"], "positions_A": [[0.0, 0.0, 0.691], [1.978, 0.0, 2.073], [1.978, 1.978, 3.455], [0.0, 1.978, 4.837], [0.0, 0.0, 6.219], [1.978, 0.0, 7.601], [1.978, 1.978, 8.983], [0.0, 1.978, 10.366], [0.0, 3.957, 0.691], [1.978, 3.957, 2.073], [1.978, 5.935, 3.455], [0.0, 5.935, 4.837], [0.0, 3.957, 6.219], [1.978, 3.957, 7.601], [1.978, 5.935, 8.983], [0.0, 5.935, 10.366], [3.957, 0.0, 0.691], [5.935, 0.0, 2.073], [5.935, 1.978, 3.455], [3.957, 1.978, 4.837], [3.957, 0.0, 6.219], [5.935, 0.0, 7.601], [5.935, 1.978, 8.983], [3.957, 1.978, 10.366], [3.957, 3.957, 0.691], [5.935, 3.957, 2.073], [5.935, 5.935, 3.455], [3.957, 5.935, 4.837], [3.957, 3.957, 6.219], [5.935, 3.957, 7.601], [5.935, 5.935, 8.983], [3.957, 5.935, 10.366]]}, "structure_after_relaxing": {"cell_A": [[7.914, 0.0, 0.0], [0.0, 7.914, 0.0], [0.0, 0.0, 11.045]], "symbols": ["Si", "Si", "Ge", "Ge", "Ge", "Si", "Si", "Ge", "Ge", "Ge", "Ge", "Ge", "Ge", "Si", "Ge", "Ge", "Si", "Ge", "Si", "Ge", "Ge", "Si", "Ge", "Si", "Si", "Ge", "Ge", "Si", "Ge", "Ge", "Si", "Si"], "positions_A": [[0.025, -0.0, 0.704], [1.99, -0.007, 2.016], [1.986, 1.945, 3.412], [-0.023, 1.969, 4.816], [-0.004, 0.004, 6.277], [1.995, 0.024, 7.62], [2.015, 1.974, 8.964], [0.035, 1.944, 10.342], [-0.005, 3.957, 0.678], [2.015, 3.966, 2.038], [2.013, 5.972, 3.434], [0.014, 5.944, 4.842], [0.027, 3.951, 6.246], [1.991, 3.932, 7.624], [2.008, 5.939, 8.968], [-0.023, 5.97, 10.348], [3.932, 0.004, 0.658], [5.925, 0.026, 2.038], [5.927, 1.973, 3.439], [3.98, 1.965, 4.821], [3.96, -0.025, 6.24], [5.918, -0.028, 7.627], [5.901, 1.945, 8.992], [3.925, 1.972, 10.364], [3.96, 3.954, 0.633], [5.896, 3.93, 2.061], [5.904, 5.94, 3.464], [3.946, 5.947, 4.843], [3.93, 3.978, 6.21], [5.923, 3.987, 7.631], [5.905, 5.969, 8.998], [3.976, 5.944, 10.369]]}}, "second_layer": {"material": "Si0.28125Ge0.71875", "cell": "one special quasirandom structure of 32 atoms", "unstrained_a_by_Vegards_law_A": 5.589, "mean_strain_in_plane_percent": 0.13, "strain_along_growth_axis_percent": -0.29, "mean_tensile_stress_in_plane_GPa": 0.4, "mean_bond_lengths_A": {"Ge–Ge": 2.442, "Si–Ge": 2.402, "Si–Si": 2.368}, "band_gap_eV": {"HSE06": 0.987, "HSE06 with spin–orbit coupling": 0.917}, "HSE06_valleys_above_conduction_edge_eV": {"Δ": [0.07, 0.06, 0.0], "X": [0.2, 0.16, 0.09], "L": [0.17, 0.17, 0.14, 0.16], "Γ": [0.79]}, "splitting_of_top_two_valence_bands_from_its_parents_under_this_strain_eV": 0.011, "small_cells_own_highest_level_above_the_valence_edge_eV": 0.002, "structure_before_relaxing": {"cell_A": [[7.914, 0.0, 0.0], [0.0, 7.914, 0.0], [0.0, 0.0, 11.165]], "symbols": ["Si", "Si", "Si", "Ge", "Ge", "Si", "Ge", "Ge", "Ge", "Ge", "Ge", "Si", "Ge", "Ge", "Ge", "Si", "Ge", "Si", "Ge", "Ge", "Ge", "Ge", "Ge", "Ge", "Si", "Ge", "Ge", "Ge", "Ge", "Ge", "Ge", "Si"], "positions_A": [[0.0, 0.0, 0.698], [1.978, 0.0, 2.093], [1.978, 1.978, 3.489], [0.0, 1.978, 4.885], [0.0, 0.0, 6.28], [1.978, 0.0, 7.676], [1.978, 1.978, 9.071], [0.0, 1.978, 10.467], [0.0, 3.957, 0.698], [1.978, 3.957, 2.093], [1.978, 5.935, 3.489], [0.0, 5.935, 4.885], [0.0, 3.957, 6.28], [1.978, 3.957, 7.676], [1.978, 5.935, 9.071], [0.0, 5.935, 10.467], [3.957, 0.0, 0.698], [5.935, 0.0, 2.093], [5.935, 1.978, 3.489], [3.957, 1.978, 4.885], [3.957, 0.0, 6.28], [5.935, 0.0, 7.676], [5.935, 1.978, 9.071], [3.957, 1.978, 10.467], [3.957, 3.957, 0.698], [5.935, 3.957, 2.093], [5.935, 5.935, 3.489], [3.957, 5.935, 4.885], [3.957, 3.957, 6.28], [5.935, 3.957, 7.676], [5.935, 5.935, 9.071], [3.957, 5.935, 10.467]]}, "structure_after_relaxing": {"cell_A": [[7.914, 0.0, 0.0], [0.0, 7.914, 0.0], [0.0, 0.0, 11.145]], "symbols": ["Si", "Si", "Si", "Ge", "Ge", "Si", "Ge", "Ge", "Ge", "Ge", "Ge", "Si", "Ge", "Ge", "Ge", "Si", "Ge", "Si", "Ge", "Ge", "Ge", "Ge", "Ge", "Ge", "Si", "Ge", "Ge", "Ge", "Ge", "Ge", "Ge", "Si"], "positions_A": [[0.004, -0.022, 0.724], [1.951, 0.013, 2.084], [1.977, 1.952, 3.439], [0.03, 1.969, 4.843], [0.031, -0.029, 6.27], [1.979, -0.013, 7.675], [1.974, 1.949, 9.043], [0.004, 1.942, 10.475], [0.009, 3.98, 0.674], [2.001, 3.941, 2.084], [1.952, 5.961, 3.471], [0.005, 5.942, 4.864], [0.004, 3.984, 6.234], [1.969, 3.97, 7.673], [1.979, 5.967, 9.096], [0.009, 5.971, 10.481], [3.953, -0.026, 0.73], [5.963, -0.01, 2.064], [5.936, 1.948, 3.443], [3.927, 1.96, 4.843], [3.927, -0.002, 6.293], [5.936, -0.009, 7.669], [5.94, 1.974, 9.066], [3.952, 1.995, 10.474], [3.948, 3.984, 0.682], [5.914, 3.97, 2.062], [5.963, 5.968, 3.478], [3.953, 5.952, 4.864], [3.952, 3.957, 6.257], [5.944, 3.966, 7.668], [5.935, 5.94, 9.119], [3.948, 5.923, 10.481]]}}, "superlattice_before_relaxing": {"cell_A": [[7.914, 0.0, 0.0], [0.0, 7.914, 0.0], [0.0, 0.0, 33.285]], "symbols": ["Si", "Si", "Ge", "Ge", "Ge", "Si", "Si", "Ge", "Ge", "Ge", "Ge", "Ge", "Ge", "Si", "Ge", "Ge", "Si", "Ge", "Si", "Ge", "Ge", "Si", "Ge", "Si", "Si", "Ge", "Ge", "Si", "Ge", "Ge", "Si", "Si", "Si", "Si", "Ge", "Ge", "Ge", "Ge", "Ge", "Ge", "Si", "Ge", "Si", "Ge", "Si", "Ge", "Ge", "Si", "Si", "Si", "Si", "Ge", "Ge", "Si", "Ge", "Ge", "Ge", "Ge", "Ge", "Si", "Ge", "Ge", "Ge", "Si", "Ge", "Si", "Ge", "Ge", "Ge", "Ge", "Ge", "Ge", "Si", "Ge", "Ge", "Ge", "Ge", "Ge", "Ge", "Si", "Si", "Si", "Si", "Ge", "Ge", "Ge", "Ge", "Si", "Ge", "Si", "Ge", "Ge", "Si", "Ge", "Ge", "Ge"], "positions_A": [[0.025, 7.914, 0.704], [1.99, 7.907, 2.016], [1.986, 1.945, 3.412], [7.891, 1.969, 4.816], [7.91, 0.004, 6.277], [1.995, 0.024, 7.62], [2.015, 1.974, 8.964], [0.035, 1.944, 10.342], [7.909, 3.957, 0.678], [2.015, 3.966, 2.038], [2.013, 5.972, 3.434], [0.014, 5.944, 4.842], [0.027, 3.951, 6.246], [1.991, 3.932, 7.624], [2.008, 5.939, 8.968], [7.891, 5.97, 10.348], [3.932, 0.004, 0.658], [5.925, 0.026, 2.038], [5.927, 1.973, 3.439], [3.98, 1.965, 4.821], [3.96, 7.889, 6.24], [5.918, 7.886, 7.627], [5.901, 1.945, 8.992], [3.925, 1.972, 10.364], [3.96, 3.954, 0.633], [5.896, 3.93, 2.061], [5.904, 5.94, 3.464], [3.946, 5.947, 4.843], [3.93, 3.978, 6.21], [5.923, 3.987, 7.631], [5.905, 5.969, 8.998], [3.976, 5.944, 10.369], [0.025, 7.914, 11.749], [1.99, 7.907, 13.061], [1.986, 1.945, 14.457], [7.891, 1.969, 15.861], [7.909, 3.957, 11.723], [2.015, 3.966, 13.082], [2.013, 5.972, 14.479], [0.014, 5.944, 15.887], [3.932, 0.004, 11.703], [5.925, 0.026, 13.083], [5.927, 1.973, 14.484], [3.98, 1.965, 15.866], [3.96, 3.954, 11.678], [5.896, 3.93, 13.106], [5.904, 5.94, 14.509], [3.946, 5.947, 15.888], [0.004, 7.892, 17.291], [1.951, 0.013, 18.652], [1.977, 1.952, 20.007], [0.03, 1.969, 21.41], [0.031, 7.885, 22.837], [1.979, 7.901, 24.242], [1.974, 1.949, 25.61], [0.004, 1.942, 27.042], [0.009, 3.98, 17.242], [2.001, 3.941, 18.652], [1.952, 5.961, 20.039], [0.005, 5.942, 21.431], [0.004, 3.984, 22.802], [1.969, 3.97, 24.241], [1.979, 5.967, 25.663], [0.009, 5.971, 27.049], [3.953, 7.888, 17.297], [5.963, 7.903, 18.631], [5.936, 1.948, 20.011], [3.927, 1.96, 21.41], [3.927, 7.912, 22.861], [5.936, 7.904, 24.237], [5.94, 1.974, 25.633], [3.952, 1.995, 27.041], [3.948, 3.984, 17.249], [5.914, 3.97, 18.629], [5.963, 5.968, 20.045], [3.953, 5.952, 21.432], [3.952, 3.957, 22.824], [5.944, 3.966, 24.235], [5.935, 5.94, 25.687], [3.948, 5.923, 27.049], [0.004, 7.892, 28.436], [1.951, 0.013, 29.797], [1.977, 1.952, 31.152], [0.03, 1.969, 32.555], [0.009, 3.98, 28.387], [2.001, 3.941, 29.797], [1.952, 5.961, 31.184], [0.005, 5.942, 32.577], [3.953, 7.888, 28.442], [5.963, 7.903, 29.776], [5.936, 1.948, 31.156], [3.927, 1.96, 32.555], [3.948, 3.984, 28.394], [5.914, 3.97, 29.774], [5.963, 5.968, 31.19], [3.953, 5.952, 32.577]]}, "superlattice_after_relaxing": {"cell_A": [[7.914, 0.0, 0.0], [0.0, 7.914, 0.0], [0.0, 0.0, 33.285]], "symbols": ["Si", "Si", "Ge", "Ge", "Ge", "Si", "Si", "Ge", "Ge", "Ge", "Ge", "Ge", "Ge", "Si", "Ge", "Ge", "Si", "Ge", "Si", "Ge", "Ge", "Si", "Ge", "Si", "Si", "Ge", "Ge", "Si", "Ge", "Ge", "Si", "Si", "Si", "Si", "Ge", "Ge", "Ge", "Ge", "Ge", "Ge", "Si", "Ge", "Si", "Ge", "Si", "Ge", "Ge", "Si", "Si", "Si", "Si", "Ge", "Ge", "Si", "Ge", "Ge", "Ge", "Ge", "Ge", "Si", "Ge", "Ge", "Ge", "Si", "Ge", "Si", "Ge", "Ge", "Ge", "Ge", "Ge", "Ge", "Si", "Ge", "Ge", "Ge", "Ge", "Ge", "Ge", "Si", "Si", "Si", "Si", "Ge", "Ge", "Ge", "Ge", "Si", "Ge", "Si", "Ge", "Ge", "Si", "Ge", "Ge", "Ge"], "positions_A": [[0.023, 7.893, 0.665], [1.975, 7.909, 2.01], [1.974, 1.943, 3.409], [7.888, 1.97, 4.824], [7.909, 0.002, 6.278], [1.996, 0.024, 7.618], [2.015, 1.974, 8.962], [0.035, 1.943, 10.343], [7.913, 3.978, 0.639], [2.006, 3.961, 2.03], [2.009, 5.971, 3.426], [0.014, 5.941, 4.842], [0.027, 3.952, 6.25], [1.992, 3.93, 7.622], [2.009, 5.938, 8.966], [7.89, 5.972, 10.349], [3.935, 0.011, 0.695], [5.94, 0.024, 2.037], [5.94, 1.975, 3.431], [3.982, 1.964, 4.806], [3.96, 7.89, 6.233], [5.916, 7.885, 7.626], [5.9, 1.944, 8.992], [3.923, 1.974, 10.362], [3.957, 3.944, 0.646], [5.907, 3.93, 2.046], [5.908, 5.937, 3.46], [3.945, 5.946, 4.834], [3.928, 3.977, 6.203], [5.921, 3.987, 7.631], [5.902, 5.969, 8.997], [3.975, 5.941, 10.367], [0.026, 7.913, 11.754], [1.999, 7.904, 13.061], [1.994, 1.943, 14.454], [7.89, 1.937, 15.847], [7.907, 3.957, 11.724], [2.014, 3.968, 13.085], [2.018, 5.973, 14.487], [0.008, 5.975, 15.884], [3.929, 0.003, 11.692], [5.914, 0.027, 13.074], [5.92, 1.965, 14.483], [3.98, 1.985, 15.884], [3.96, 3.955, 11.68], [5.896, 3.929, 13.111], [5.898, 5.948, 14.507], [3.95, 5.93, 15.907], [-0.0, 7.925, 17.289], [1.949, 0.025, 18.644], [1.982, 1.953, 20.008], [0.031, 1.971, 21.407], [0.033, 7.885, 22.835], [1.978, 7.9, 24.246], [1.974, 1.949, 25.614], [0.006, 1.942, 27.052], [0.004, 3.945, 17.237], [2.004, 3.93, 18.638], [1.947, 5.962, 20.019], [0.008, 5.943, 21.425], [0.006, 3.986, 22.798], [1.969, 3.973, 24.243], [1.978, 5.967, 25.669], [0.009, 5.972, 27.056], [3.957, 7.89, 17.3], [5.965, 7.909, 18.632], [5.932, 1.949, 20.014], [3.926, 1.961, 21.415], [3.925, 7.91, 22.862], [5.937, 7.903, 24.239], [5.942, 1.976, 25.637], [3.952, 1.997, 27.047], [3.953, 3.979, 17.235], [5.911, 3.966, 18.626], [5.967, 5.969, 20.038], [3.95, 5.953, 21.421], [3.952, 3.961, 22.824], [5.946, 3.969, 24.235], [5.937, 5.939, 25.693], [3.948, 5.921, 27.053], [0.005, 7.889, 28.445], [1.955, 0.01, 29.802], [1.982, 1.946, 31.152], [0.031, 1.944, 32.549], [0.011, 3.983, 28.398], [2.002, 3.945, 29.812], [1.958, 5.968, 31.205], [-0.002, 5.968, 32.586], [3.953, 7.886, 28.443], [5.959, 7.902, 29.775], [5.933, 1.944, 31.154], [3.927, 1.957, 32.565], [3.947, 3.986, 28.403], [5.913, 3.972, 29.783], [5.958, 5.974, 31.197], [3.96, 5.954, 32.615]]}, "run_times": ["r²SCAN+rVV10 relaxation of a strained layer in VASP, 2 runs (32 atoms): 1,077 to 1,585 s each on 16 vCPUs (AMD EPYC, Intel Xeon).", "r²SCAN and HSE06 levels of a strained layer in VASP, 2 runs (32 atoms): 2,513 to 3,224 s each on 16 vCPUs (AMD EPYC).", "r²SCAN levels of a strained layer, without and with spin–orbit coupling, in VASP, 2 runs (32 atoms): 714 to 835 s each on 16 vCPUs (AMD EPYC, Intel Xeon).", "r²SCAN relaxation of the superlattice in VASP (96 atoms): 781 s on 60 vCPUs (Intel Xeon)."]}